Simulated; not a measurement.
{"formula": "PbTiO3", "space_group": "Pm-3m", "property": "Bader charges", "method": {"name": "r²SCAN, with Bader's analysis of the density", "program": "our DFT code", "known_error": "In our tests on over 100 crystals, our DFT code's and VASP's mean charges of an element differed by 0.01 e in the median, and by about 0.3 e at most, in perchlorates, where our DFT code's match a calculation with all the electrons."}, "notes": ["A Bader charge is not an oxidation state: in a salt it's usually smaller, and in an alloy it also counts how the atoms share the space.", "Our own script averages the atoms' charges, and gives any maximum of the density on a bond between two like atoms of a non-metal or metalloid to those atoms.", "The values leave out spin–orbit coupling.", "The remaining notes are on the crystal's structure and ground state.", "A real form can lie above another if it is made at high pressure or temperature. DFT can also misrank two forms, as r²SCAN puts rutile above anatase, and hcp Co above bcc.", "The gap in r²SCAN is typically 20 to 30% too narrow, by our tests."], "caution": "The crystal's structure or ground state is in some doubt; see the notes after the results.", "values": {"mean_charges_e": {"Pb": 1.45, "Ti": 2.35, "O": -1.27}, "mean_basin_volumes_Å3": {"Pb": 18.5, "Ti": 6.7, "O": 11.9}}, "structure": {"cell": {"a": 3.935}, "sites": [["Pb", "1a", 0, 0, 0], ["Ti", "1b", 0.5, 0.5, 0.5], ["O", "3c", 0, 0.5, 0.5]], "relaxed_in": "r²SCAN", "starting_structure": "a measured one from the Crystallography Open Database"}, "ground_state": {"method": "r²SCAN", "program": "our DFT code", "energy_above_hull_meV_per_atom": 30, "magnetic_order": "none"}, "notes_on_the_results": {"notes": ["The remaining notes are on the crystal's structure and ground state.", "The crystal lies 30 meV per atom above another structure of this formula, a measured one (COD 2107521) in space group P4mm."]}, "run_times": {"this_property": ["Our DFT code, r²SCAN single point with Bader charges (5 atoms, 686 k-points): 4 s on 4 vCPUs (AMD EPYC)."]}}